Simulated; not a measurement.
{"what": "Modifying a surface, as before an etch: O replaced by 2 F, on bare tetragonal SrTiO₃(001), TiO₂-ended", "coverage": "9 exchanges in the cell, which is 7.4 per nm², or 9/4 for each (1×1) cell of the unreconstructed face (a tetragonal cell, with twice the cubic one's area)", "series": "The coverage changes, through 1, 3, 6, 9 and 12 in the cell.", "method": "Plane-wave PAW DFT in our DFT code, with a smooth cutoff centred on 570 eV, a Γ-centred 2×2 mesh, a dipole correction, and Gaussian smearing of 0.02 eV, extrapolated to zero. Slabs and gases were relaxed in r²SCAN+rVV10. RPBE, rev-vdW-DF2 and HSE06 are single points on the r²SCAN+rVV10 structures and lattice, and of those only rev-vdW-DF2 has dispersion. The cell keeps the untreated lattice, so a modified layer can be strained. Energies have no zero-point, thermal or spin–orbit terms, and none is a barrier. Each slab's energy had a search for lower electronic states, spin-polarised ones included (a lighter one in HSE06). Each gas is the lowest of a few shapes, in each functional's own lowest spin, which needn't be the measured ground state.", "starting_surface": "Sr₁₆Ti₂₄O₆₄, over 121.1 Å². The slab was cut from the bulk crystal, with 5 planes, of which the lowest 2 are held. Its back is bare and relaxed. This slab is the plain cut of the crystal's low-temperature form, and leaves out any reconstruction of the real face.", "search": "Basin hopping with short anneals, on the learned potentials PET-MAD-XS and PET-MAD-S (1.6), which have no spin, tried 20,955 structures, with the added atoms on the surface, in its bonds and beneath it. From the lowest, 200 more were tried on another learned potential. The lowest structures at a neighbouring coverage (after a further search) and with other added elements were also tried here, first on a learned potential. The surface's own atoms could move, but none was added or lost beyond the exchange, which fixes only the net composition. A structure didn't count if a molecule had come off, if two like added atoms had bonded, if one lay among the held atoms, or if it stood over 6 Å above the starting top. DFT calculated 22 of them and relaxed 18, with PET-MAD-S choosing the optimiser's steps. The lowest in this cell needn't be the real surface's form, nor one that it can reach.", "known_errors": "This surface's values haven't been checked against measurements. On elemental metals, r²SCAN+rVV10 overbound 14 measured adatoms by a mean 12% of their bonds (0.41 eV), and RPBE erred by 5%. Against nine measured enthalpies of reactions among main-group gases, the bare electronic energies were off by a mean 2% (0.16 eV) in r²SCAN+rVV10, 8% in RPBE, 5% in rev-vdW-DF2 and 2% in HSE06. Against four of tungsten's fluorides, which also lack spin–orbit coupling, r²SCAN+rVV10 overbound by a mean 7% (0.9 eV). Removal energies haven't been checked against measurements, and aren't etch rates. They can jump by several eV between coverages, with how well the hole heals. Of about 1,600 whose remaining atoms another calculation also reached, a fifth were over 10% lower with the rest in its lowest known form. RPBE's removal energies can be far below the others'. In one test each on Si, TiN and HfO₂, relaxing the slabs in RPBE at its own volume raised them by 1, 5 and 19% (up to 0.65 eV), which closed under a fifth of that difference. A second search, twice as hard and from another seed, ended over 0.05 eV a cell above or below the first in 3 of 78 plain overlayers, and in 33 of 76 rebuilt layers. Those 33 differed by a median 3% of the mean reaction energy (0.04 eV), and four by over 10%. On the same structures and one k-point, VASP differed from our DFT code by a mean 0.7% in both 173 reaction energies (0.01 eV) and 100 removal energies (0.03 eV). Lower structures can still have been missed. A rebuilt layer's shift of levels depends on the structure that its search ended in, which all the methods share. In 76 such layers a second search moved it by a mean 22% (0.24 eV) in r²SCAN+rVV10, and by up to 2 eV, with a change of sign. It moved 78 plain overlayers' shifts by a mean 4%, and seven of those by 0.05 to 0.5 eV.", "doubts": ["Some of these results are doubtful; see the notes after them."], "lowest_structure_in_r²SCAN+rVV10": "Back bonds broken in the cell, besides those of the atoms that were exchanged: 10. Added atoms that lie beneath a neighbour: 6. Atoms other than H, N, O, S and halogens that lie over 1.2 Å from the starting places that they best match: 3 Sr (up to 4.0 Å; 3 lifted by over 1.5 Å, and at most 4.0). These changes count from a shifted, turned or mirrored copy of the starting surface, which is nearer to this structure.", "reaction_energies_eV (negative is downhill)": [{"reaction": "O(surface) + 2 HF(g) → 2 F(surface) + H₂O(g)", "mean_from_the_starting_surface": {"r²SCAN+rVV10": -2.21, "RPBE": -1.9, "rev-vdW-DF2": -1.96, "HSE06": -2.11}, "methods_on_its_sign": "they agree", "mean_from_6_to_9_in_the_cell": {"r²SCAN+rVV10": -1.74, "RPBE": -1.69, "rev-vdW-DF2": -1.55, "HSE06": -1.74}}, {"reaction": "O(surface) + F₂(g) → 2 F(surface) + 1/2 O₂(g)", "mean_from_the_starting_surface": {"r²SCAN+rVV10": -5.35, "RPBE": -4.94, "rev-vdW-DF2": -4.96, "HSE06": -5.31}, "methods_on_its_sign": "they agree"}], "taking_off_an_atom": {"about": "The energy to take one atom of the surface into the gas, alone or with ligands from within 5 Å. PET-MAD-S ranked up to 12 unlike atoms that have enough within that reach, mostly with only their own and the nearest others, and DFT relaxed what the easiest of those left behind. That had no further search, so each value is an upper bound on its reaction's energy in this cell. A lone atom was taken from a modified site. Bonds and moves are net changes, since a like atom can drop into the hole. Only these products were tried.", "from_this_surface": [{"leaves_as": "SrF₂(g)", "its_unpaired_electrons_in_r²SCAN+rVV10": 0, "energy_eV": {"r²SCAN+rVV10": 4.58, "RPBE": 3.05, "rev-vdW-DF2": 4.05, "HSE06": 3.86}, "methods_on_the_sign": "they agree", "bonds_cut": {"Sr–F": 4, "Ti–F": 1}, "its_ligands": "It had 2 of its 2 ligands already.", "atoms_tried": 3, "largest_move_of_the_rest_Å": 0.39}, {"leaves_as": "TiF₄(g)", "its_unpaired_electrons_in_r²SCAN+rVV10": 0, "energy_eV": {"r²SCAN+rVV10": 5.6, "RPBE": 2.71, "rev-vdW-DF2": 4.66, "HSE06": 4.3}, "methods_on_the_sign": "they agree", "bonds_cut": {"Ti–O": 3, "Ti–F": 4, "Sr–F": 6}, "net_bonds_gained_by_the_rest": {"Sr–O": 3, "Sr–F": -2, "Ti–O": -1}, "its_ligands": "It had 3 of its 4 ligands, but by the net change it left 1 of those behind, and took 2 from other atoms.", "atoms_tried": 8, "largest_move_of_the_rest_Å": 2.69}]}, "the_modified_layer": {"about": "All in r²SCAN+rVV10, as means over each group. For the surface's own atoms, two numbers are the values before and after the modification. Bonds are judged by distance. A back bond joins two of the starting surface's atoms, other than H and terminal groups, and counts as broken once it's 25% longer or another atom has gone into it. ICOHP (more negative for a stronger covalent bond, and not a bond energy) and the bond order ICOBI come from our DFT code's own, still provisional projection, and compare only between bonds of the same elements. Bader's charges are left out where their basins are in doubt. Löwdin's depend on the projection, and show only trends.", "added_atoms": [{"atoms": "4 F, bonded to 1 Sr and 1 Ti", "height_over_those_Å": 0.85, "Bader_charge_e": -0.73, "Löwdin_charge_e": -0.57, "F–Sr": {"length_Å": 2.444, "range_Å": [2.41, 2.48], "ICOHP_eV": -0.83, "ICOBI": 0.08}, "F–Ti": {"length_Å": 1.889, "ICOHP_eV": -4.4, "ICOBI": 0.58}}, {"atoms": "4 F, bonded to 2 Sr and 1 Ti", "height_over_those_Å": 0.51, "Bader_charge_e": -0.78, "Löwdin_charge_e": -0.63, "F–Sr": {"length_Å": 2.535, "range_Å": [2.48, 2.61], "ICOHP_eV": -0.66, "ICOBI": 0.07}, "F–Ti": {"length_Å": 1.975, "range_Å": [1.92, 2.02], "ICOHP_eV": -3.48, "ICOBI": 0.42}}, {"atoms": "2 F, bonded to 3 Sr and 2 Ti, with at least one of those over 0.6 Å above it", "height_over_those_Å": 0.36, "Bader_charge_e": -0.83, "Löwdin_charge_e": -0.62, "F–Sr": {"length_Å": 2.749, "range_Å": [2.6, 2.89], "ICOHP_eV": -0.41, "ICOBI": 0.04}, "F–Ti": {"length_Å": 2.133, "range_Å": [2.08, 2.16], "ICOHP_eV": -2.19, "ICOBI": 0.22}}, {"atoms": "2 F, bonded to 1 Sr and 2 Ti, with at least one of those over 0.6 Å above it", "height_over_those_Å": -0.63, "Bader_charge_e": -0.79, "Löwdin_charge_e": -0.59, "F–Sr": {"length_Å": 2.619, "ICOHP_eV": -0.49, "ICOBI": 0.05}, "F–Ti": {"length_Å": 2.092, "range_Å": [2.01, 2.18], "ICOHP_eV": -2.52, "ICOBI": 0.27}}, {"atoms": "2 F, bonded to 2 Sr and 2 Ti, with at least one of those over 0.6 Å above it", "height_over_those_Å": -0.02, "Bader_charge_e": -0.81, "Löwdin_charge_e": -0.62, "F–Sr": {"length_Å": 2.63, "range_Å": [2.55, 2.75], "ICOHP_eV": -0.51, "ICOBI": 0.05}, "F–Ti": {"length_Å": 2.141, "range_Å": [2.08, 2.2], "ICOHP_eV": -2.18, "ICOBI": 0.23}}, {"atoms": "1 F, bonded to 2 Ti", "height_over_those_Å": 0.14, "Bader_charge_e": -0.79, "Löwdin_charge_e": -0.57, "F–Ti": {"length_Å": 2.053, "ICOHP_eV": -2.72, "ICOBI": 0.29}}, {"atoms": "1 F, bonded to 2 Sr and 2 Ti", "height_over_those_Å": 0.87, "Bader_charge_e": -0.8, "Löwdin_charge_e": -0.58, "F–Sr": {"length_Å": 2.726, "range_Å": [2.61, 2.84], "ICOHP_eV": -0.43, "ICOBI": 0.04}, "F–Ti": {"length_Å": 2.069, "ICOHP_eV": -2.62, "ICOBI": 0.28}}, {"atoms": "1 F, bonded to 1 Sr and 2 Ti", "height_over_those_Å": 0.43, "Bader_charge_e": -0.79, "Löwdin_charge_e": -0.59, "F–Sr": {"length_Å": 2.574, "ICOHP_eV": -0.59, "ICOBI": 0.05}, "F–Ti": {"length_Å": 2.095, "ICOHP_eV": -2.45, "ICOBI": 0.27}}, {"atoms": "1 F, bonded to 2 Sr", "height_over_those_Å": 1.52, "Bader_charge_e": -0.84, "Löwdin_charge_e": -0.82, "F–Sr": {"length_Å": 2.343, "ICOHP_eV": -1.21, "ICOBI": 0.15}}], "lowest_and_highest_added_atom_over_the_starting_top_Å": [-4.04, 3.64], "mean_distance_to_the_nearest_like_added_atom_Å": {"F": 2.84}, "the_surface's_atoms": [{"atoms": "7 Sr, bonded to 1 F of the added atoms", "rise_Å": -0.03, "Bader_charge_e": [1.62, 1.62], "change_of_Löwdin_charge_e": 0.01, "back_bonds_an_atom": {"before": 8.9, "kept": 8.3, "lost_in_the_exchange": 0.6, "new": {"O": 0.3}}, "kept_back_bonds": {"to": "O", "length_Å": [2.698, 2.703], "ICOHP_eV": [-0.57, -0.56], "ICOBI": [0.064, 0.063]}}, {"atoms": "2 Sr, bonded to 2 F of the added atoms", "rise_Å": -0.1, "Bader_charge_e": [1.62, 1.64], "change_of_Löwdin_charge_e": 0.01, "back_bonds_an_atom": {"before": 8.0, "kept": 6.5, "lost_in_the_exchange": 1.5, "new": {"O": 0.5}}, "kept_back_bonds": {"to": "O", "length_Å": [2.703, 2.683], "ICOHP_eV": [-0.56, -0.58], "ICOBI": [0.063, 0.064]}}, {"atoms": "1 lifted Sr, bonded to 5 F of the added atoms", "rise_Å": 4.04, "Bader_charge_e": [1.62, 1.75], "change_of_Löwdin_charge_e": 0.08, "back_bonds_an_atom": {"before": 8.0, "kept": 2.0, "broken": 4.0, "lost_in_the_exchange": 2.0}, "kept_back_bonds": {"to": "O", "length_Å": [2.681, 3.142], "ICOHP_eV": [-0.62, -0.17], "ICOBI": [0.071, 0.021]}}, {"atoms": "1 lifted Sr, bonded to 6 F of the added atoms", "rise_Å": 3.88, "Bader_charge_e": [1.62, 1.73], "change_of_Löwdin_charge_e": 0.07, "back_bonds_an_atom": {"before": 8.0, "kept": 1.0, "broken": 3.0, "lost_in_the_exchange": 4.0}, "kept_back_bonds": {"to": "O", "length_Å": [2.721, 2.708], "ICOHP_eV": [-0.57, -0.48], "ICOBI": [0.067, 0.056]}}, {"atoms": "1 lifted Sr, bonded to 7 F of the added atoms", "rise_Å": 3.48, "Bader_charge_e": [1.62, 1.73], "change_of_Löwdin_charge_e": 0.07, "back_bonds_an_atom": {"before": 8.0, "kept": 1.0, "broken": 3.0, "lost_in_the_exchange": 4.0}, "kept_back_bonds": {"to": "O", "length_Å": [2.635, 2.653], "ICOHP_eV": [-0.68, -0.52], "ICOBI": [0.076, 0.061]}}, {"atoms": "6 Ti, bonded to 1 F of the added atoms", "rise_Å": 0.04, "Bader_charge_e": [2.34, 2.34], "change_of_Löwdin_charge_e": 0.04, "back_bonds_an_atom": {"before": 6.0, "kept": 5.0, "lost_in_the_exchange": 1.0}, "kept_back_bonds": {"to": "O", "length_Å": [1.956, 1.922], "ICOHP_eV": [-4.54, -4.93], "ICOBI": [0.649, 0.733]}}, {"atoms": "4 Ti, bonded to 2 F of the added atoms", "rise_Å": 0.05, "Bader_charge_e": [2.29, 2.39], "change_of_Löwdin_charge_e": 0.1, "back_bonds_an_atom": {"before": 5.0, "kept": 4.0, "lost_in_the_exchange": 1.0}, "kept_back_bonds": {"to": "O", "length_Å": [1.924, 1.916], "ICOHP_eV": [-4.87, -4.89], "ICOBI": [0.783, 0.745]}}, {"atoms": "4 Ti, bonded to 3 F of the added atoms", "rise_Å": -0.01, "Bader_charge_e": [2.29, 2.36], "change_of_Löwdin_charge_e": 0.07, "back_bonds_an_atom": {"before": 5.0, "kept": 3.0, "lost_in_the_exchange": 2.0}, "kept_back_bonds": {"to": "O", "length_Å": [1.915, 1.837], "ICOHP_eV": [-4.95, -5.96], "ICOBI": [0.797, 0.96]}}], "broken_back_bonds_in_the_cell": 10}, "levels_eV": {"about": "The edges are the highest filled and lowest empty levels on the mesh, from the vacuum over the top face. The whole slab's are often states of its untreated back, so the upper half's take only levels with a third or more of their weight above about the starting slab's middle, and can jump by 1 eV or more as a level crosses that share. They are a thin slab's, which may be surface states, and aren't the bulk's ionisation energy or electron affinity.", "edges": {"r²SCAN+rVV10": {"before": {"whole_slab": [-5.5, -3.78], "upper_half": [-5.5, -3.78]}, "after": {"whole_slab": [-5.49, -4.11], "upper_half": [-7.01, -4.11]}}, "HSE06": {"before": {"whole_slab": [-6.16, -3.3], "upper_half": [-6.16, -3.3]}, "after": {"whole_slab": [-6.24, -3.7], "upper_half": [-7.83, -3.7]}}}, "rise_of_the_vacuum_level_over_the_held_atoms'_potential": {"r²SCAN+rVV10": -0.02, "RPBE": 0.0, "rev-vdW-DF2": -0.07, "HSE06": 0.08}}, "other_structures": {"others_that_r²SCAN+rVV10_relaxed_to_within_0.01_to_0.2_eV_a_cell": 6, "some_with_other_sites_or_bonds (which needn't be the next lowest)": [{"r²SCAN+rVV10_energy_above_this_one_eV_a_cell": 0.11, "added_atoms": "5 F bonded to 1 Sr and 1 Ti; 3 F bonded to 2 Sr and 1 Ti; 2 F bonded to 1 Sr and 2 Ti; 2 F bonded to 2 Sr and 2 Ti, with at least one of those over 0.6 Å above it; 2 F bonded to 3 Sr and 2 Ti, with at least one of those over 0.6 Å above it; 1 F bonded to 1 Sr and 2 Ti, with at least one of those over 0.6 Å above it; 1 F bonded to 2 Sr; 1 F bonded to 2 Sr and 2 Ti; 1 F bonded to 2 Ti. Broken bonds of the surface's own: 10."}, {"r²SCAN+rVV10_energy_above_this_one_eV_a_cell": 0.35, "added_atoms": "5 F bonded to 1 Sr and 1 Ti; 4 F bonded to 3 Sr, with at least one of those over 0.6 Å above it; 3 F bonded to 2 Sr; 2 F bonded to 2 Sr and 2 Ti; 1 F bonded to 1 Sr and 1 Ti, with at least one of those over 0.6 Å above it; 1 F bonded to 2 Sr and 1 Ti, with at least one of those over 0.6 Å above it; 1 F bonded to 2 Ti; 1 F bonded to 3 Sr and 1 Ti, with at least one of those over 0.6 Å above it. Broken bonds of the surface's own: 33. New ones: 16."}, {"r²SCAN+rVV10_energy_above_this_one_eV_a_cell": 1.06, "added_atoms": "9 F bonded to 1 Ti; 6 F bonded to 2 Sr and 2 Ti; 2 F bonded to 2 Sr and 1 Ti; 1 F bonded to 4 Sr and 1 Ti. Broken bonds of the surface's own: 0."}]}, "structure": {"about": "Relaxed in r²SCAN+rVV10, in Cartesian Å, and without its 24 deepest atoms.", "cell": [[11.005, 0.0, 0.0], [0.0, 11.005, 0.0], [0.0, 0.0, 27.0]], "added": ["F 6.90 9.62 13.43", "F 3.14 8.16 11.61", "F 8.59 2.39 11.61", "F 10.62 0.34 11.60", "F 5.48 5.89 11.59", "F 2.43 2.86 11.59", "F 0.05 5.21 11.58", "F 5.60 10.82 11.55", "F 8.09 8.34 11.53", "F 9.48 9.78 9.83", "F 6.78 9.50 9.77", "F 9.56 4.15 9.76", "F 1.27 4.06 9.59", "F 4.20 6.93 9.58", "F 9.76 1.53 9.56", "F 9.69 4.07 5.84", "F 4.24 3.99 5.82", "F 6.97 9.72 5.75"], "others": ["Sr 5.57 8.33 11.99", "Sr 8.11 10.83 11.83", "Sr 0.02 2.81 11.43", "O 1.28 9.56 9.81", "O 6.80 4.00 9.80", "O 6.99 1.21 9.79", "Ti 5.58 5.36 9.78", "Ti 2.73 8.40 9.78", "Ti 0.07 5.75 9.77", "Ti 2.93 2.74 9.77", "O 4.04 4.22 9.75", "O 1.42 1.31 9.74", "O 9.72 6.97 9.71", "O 1.47 6.82 9.71", "O 4.21 1.46 9.71", "Ti 0.17 0.05 9.68", "O 4.05 9.72 9.67", "Ti 8.06 2.60 9.67", "Ti 5.37 0.01 9.64", "Ti 8.18 8.03 9.63", "O 6.97 6.75 9.60", "Sr 2.82 5.56 7.88", "O 2.64 8.28 7.85", "O 0.07 10.86 7.84", "O 8.12 2.83 7.83", "O 10.97 5.58 7.83", "O 5.49 5.33 7.82", "Sr 0.02 8.32 7.82", "Sr 8.31 5.38 7.81", "O 2.87 2.78 7.81", "O 8.40 8.23 7.80", "O 5.44 0.11 7.79", "Sr 2.70 0.01 7.78", "Sr 5.48 2.75 7.74", "Ti 5.59 5.68 5.95", "Ti 0.14 5.57 5.95", "Ti 2.55 2.68 5.95", "Ti 10.85 0.02 5.94", "Ti 2.80 8.32 5.94", "Ti 8.36 8.19 5.94", "Ti 8.14 2.60 5.93", "Ti 5.38 0.02 5.92", "O 1.26 6.97 5.88", "O 1.49 9.69 5.87", "O 3.99 6.70 5.87", "O 4.05 1.31 5.86", "O 1.32 1.40 5.86", "O 6.82 6.99 5.86", "O 6.97 4.20 5.86", "O 1.51 4.26 5.85", "O 9.51 6.75 5.85", "O 4.21 9.57 5.84", "O 9.74 9.51 5.81", "O 6.77 1.45 5.80", "O 9.56 1.32 5.78", "O 10.99 0.02 3.94", "O 10.99 5.52 3.94", "O 5.49 0.02 3.94", "O 5.49 5.52 3.94", "O 2.76 2.79 3.94", "O 2.76 8.29 3.94", "O 8.26 2.79 3.94", "O 8.26 8.29 3.94", "Sr 11.00 2.71 3.84", "Sr 11.00 8.21 3.84", "Sr 5.50 2.71 3.84", "Sr 5.50 8.21 3.84", "Sr 2.74 10.96 3.84", "Sr 2.74 5.46 3.84", "Sr 8.24 10.96 3.84", "Sr 8.24 5.46 3.84"]}, "notes_on_the_results": {"doubts": ["An added atom is bonded to a held one, so the slab is thin for this layer."]}, "run_times": ["r²SCAN+rVV10 relaxation of the starting surface in our DFT code, with other functionals' single points (104 atoms): 1,175 s on 16 vCPUs (Intel Xeon).", "r²SCAN+rVV10 relaxations of a gas in our DFT code, with other functionals' single points, 6 runs (2 to 5 atoms): 143 to 1,851 s each on 8 vCPUs (AMD EPYC, Intel Xeon).", "relaxations with the treatment undone, on the learned potential PET-MAD-S (1.6): 144 s on 16 vCPUs (AMD EPYC 9755).", "HSE06 single points in our DFT code, from r²SCAN+rVV10's states, 2 runs (104 to 113 atoms): 51 to 111 s each on one H100.", "basin hopping on the learned potentials PET-MAD-XS and PET-MAD-S (1.6), 3 runs (113 atoms): 2,860 to 6,446 s each on 16 vCPUs (AMD EPYC, Intel Xeon).", "random changes to structures, with no calculation: 6 s on 4 vCPUs (AMD EPYC).", "relaxations with a learned potential, and not DFT, 2 runs (113 atoms): 4 to 36 s each on one shared H100.", "r²SCAN+rVV10 relaxations of a coverage's candidates in our DFT code, with other functionals' single points, 2 runs (113 atoms): 2,102 to 4,150 s each on 16 vCPUs (Intel Xeon, Intel Xeon Platinum 8488C).", "r²SCAN+rVV10 relaxations of the surfaces that products leave behind, in our DFT code, with other functionals' single points (108 atoms): 1,783 s on 16 vCPUs (Intel Xeon 6975P-C)."]}